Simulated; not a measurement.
{"formula": "C20H24As2Cl2O4S4", "space_group": "P-1", "property": "relaxed structure and formation energy", "method": {"name": "r²SCAN+rVV10", "program": "dft", "known_error": "On molecular and organic crystals with hydrogen in our tests, none with a Hubbard U, it put 14 formation energies 0.1 eV per atom below their measured enthalpies, and made volumes 5% too small, on average. Its competing phases and elements may have used any of our builds. Put on one zero, their energies agreed within 0.13 meV per atom in nine of ten, but about one magnetic run in fifty ended in another state."}, "notes": ["The hull is built from a list of measured and predicted phases of these elements, in the same method. Most of those were relaxed by a learned potential and then loosely by DFT, which in a few left the potential's cell as it was.", "The formation energy leaves out zero-point energy, which matters with so much hydrogen.", "The cohesive energy is relative to free atoms, and not to free molecules.", "An organic compound can lie far above the hull and still keep, since its bonds change only over high barriers.", "The groups are judged by their atoms' distances, and leave out bonds to metals.", "A label such as C1 counts that element's sites, in the structure's order.", "Our list of phases has no other structure of this formula, so none was compared.", "In a crystal of molecules, the gap in r²SCAN+rVV10 was typically 35 to 45% narrower than by G₀W₀ in our tests."], "values": {"formation_energy_eV_per_atom": -0.205, "energy_above_hull_meV_per_atom": 181, "cohesive_energy_eV_per_atom": 4.54, "band_gap_eV": 2.48, "gap_is_direct": true, "least_direct_gap_eV": 2.48, "density_g_per_cm3": 1.83, "volume_Å3_per_atom": 10.98, "magnetic_order": "none", "covalent_groups_of_non_metals_per_formula_unit": {"C20H24As2Cl2O4S4": 1}, "dimensions_of_bonding": 0, "is_polar": false, "nearest_neighbours_Å": {"C–H": 1.08, "C–O": 1.35, "C–C": 1.39, "C–S": 1.85, "As–S": 2.21, "As–Cl": 2.31}, "neighbours": {"C1 and C4": "1 H at 1.08 Å and 2 C at 1.39 to 1.40 Å (C–C–C 121°)", "C2 and C5": "3 C at 1.39 to 1.49 Å", "C3 and C7": "1 O at 1.35 to 1.36 Å and 2 C at 1.39 to 1.40 Å", "C6 and C8": "2 H at 1.09 Å (110° apart), 1 C at 1.49 Å and 1 S at 1.85 Å (C–C–S 115 to 116°)", "C9 and C10": "3 H at 1.09 Å and 1 O at 1.42 to 1.43 Å", "H1, H2, H3, H4, H5, H6, H7, H8, H9, H10, H11 and H12": "1 C at 1.08 to 1.09 Å", "As": "2 S at 2.21 and 2.23 Å and 1 Cl at 2.31 Å [AsS₂Cl trigonal pyramid]", "O1 and O2": "2 C at 1.35 to 1.43 Å (116 to 118° apart)", "S1 and S2": "1 C at 1.85 Å and 1 As at 2.21 to 2.23 Å (C–S–As 103°)", "Cl": "1 As at 2.31 Å"}, "lowest_mixture_of_other_formulas": [{"formula": "CH4", "space_group": "I-43m", "share_of_atoms": 0.312, "formation_energy_eV_per_atom": -0.258, "structure_is_from": "the Materials Project"}, {"formula": "C", "share_of_atoms": 0.295}, {"formula": "(H3O)Cl·2H2O", "space_group": "Cc", "share_of_atoms": 0.196, "formation_energy_eV_per_atom": -1.036, "structure_is_from": "the Materials Project"}, {"formula": "As2S3", "space_group": "P2_1/c", "share_of_atoms": 0.089, "formation_energy_eV_per_atom": -0.172, "structure_is_from": "the Materials Project"}, {"formula": "(H3O)Cl", "space_group": "R3m", "share_of_atoms": 0.089, "formation_energy_eV_per_atom": -0.969, "structure_is_from": "the Materials Project"}, {"formula": "S", "share_of_atoms": 0.018}], "energy_above_that_mixture_meV_per_atom": 181}, "structure": {"cell": {"a": 8.255, "b": 9.249, "c": 9.591, "alpha": 117.61, "beta": 100.76, "gamma": 98.19}, "sites": [["C", "2i", 0.0156, 0.1775, 0.2722], ["C", "2i", 0.0516, 0.1258, 0.8979], ["C", "2i", 0.1045, 0.9761, 0.8383], ["C", "2i", 0.1193, 0.8808, 0.1605], ["C", "2i", 0.1862, 0.1845, 0.3282], ["C", "2i", 0.1736, 0.2904, 0.0265], ["C", "2i", 0.2381, 0.0344, 0.274], ["C", "2i", 0.3133, 0.3512, 0.4391], ["C", "2i", 0.3224, 0.8346, 0.8354], ["C", "2i", 0.4633, 0.9036, 0.2908], ["H", "2i", 0.0207, 0.7048, 0.6846], ["H", "2i", 0.1096, 0.3703, 0.1098], ["H", "2i", 0.1573, 0.7634, 0.1136], ["H", "2i", 0.2661, 0.4508, 0.4282], ["H", "2i", 0.2561, 0.7504, 0.8697], ["H", "2i", 0.2806, 0.2718, 0.0962], ["H", "2i", 0.2953, 0.7703, 0.7017], ["H", "2i", 0.3942, 0.8215, 0.3255], ["H", "2i", 0.4346, 0.3481, 0.4095], ["H", "2i", 0.4506, 0.8342, 0.1592], ["H", "2i", 0.4594, 0.8684, 0.8917], ["H", "2i", 0.4021, 0.0527, 0.6402], ["As", "2i", 0.1583, 0.2617, 0.6803], ["O", "2i", 0.2727, 0.9893, 0.8956], ["O", "2i", 0.4062, 0.0531, 0.3359], ["S", "2i", 0.2732, 0.4203, 0.9496], ["S", "2i", 0.3741, 0.4191, 0.6605], ["Cl", "2i", 0.0691, 0.6299, 0.3617]], "relaxed_in": "r²SCAN+rVV10", "before_relaxation": {"source": "a measured one from the Crystallography Open Database", "space_group": "P-1", "cell": {"a": 8.48, "b": 9.329, "c": 9.672, "alpha": 117.42, "beta": 101.2, "gamma": 98.03}, "sites": [["C", "2i", 0.0126, 0.1747, 0.2723], ["C", "2i", 0.0565, 0.125, 0.8947], ["C", "2i", 0.1053, 0.9756, 0.8353], ["C", "2i", 0.1094, 0.8813, 0.1603], ["C", "2i", 0.1788, 0.1805, 0.3255], ["C", "2i", 0.1792, 0.2874, 0.0197], ["C", "2i", 0.2273, 0.0316, 0.2709], ["C", "2i", 0.305, 0.346, 0.4355], ["C", "2i", 0.3197, 0.8342, 0.8297], ["C", "2i", 0.4451, 0.8964, 0.2831], ["H", "2i", 0.019, 0.728, 0.692], ["H", "2i", 0.128, 0.361, 0.084], ["H", "2i", 0.143, 0.787, 0.128], ["H", "2i", 0.264, 0.434, 0.431], ["H", "2i", 0.265, 0.763, 0.86], ["H", "2i", 0.266, 0.278, 0.087], ["H", "2i", 0.293, 0.777, 0.712], ["H", "2i", 0.377, 0.819, 0.311], ["H", "2i", 0.407, 0.345, 0.409], ["H", "2i", 0.427, 0.831, 0.162], ["H", "2i", 0.434, 0.862, 0.872], ["H", "2i", 0.442, 0.06, 0.655], ["As", "2i", 0.1608, 0.2612, 0.6775], ["O", "2i", 0.2712, 0.9884, 0.8916], ["O", "2i", 0.3927, 0.0482, 0.3293], ["S", "2i", 0.285, 0.4047, 0.9419], ["S", "2i", 0.3698, 0.4114, 0.6537], ["Cl", "2i", 0.0449, 0.6137, 0.3441]]}}, "measured": ["Measured at 173 K: a = 8.480 Å, b = 9.329 Å, c = 9.672 Å, α = 117.42°, β = 101.20° and γ = 98.03° (Cangelosi et al., Dalton Transactions, 2008; COD 7004041). The relaxed volume is 4.3% smaller. In the measured cell, the relaxed fractional coordinates put every atom but H within 0.22 Å of its measured place, and every H within 0.33 Å. A measured place of H is often rough, above all where it was found with X-rays, which hardly see H and put it too near the atom that it is bonded to. One As atom's nearest Cl in the measured crystal lies at 2.26 Å, and in the relaxed one those two lie 2.31 Å apart. Either the calculation or the measurement may be at fault, since published coordinates are often much less sure than the cell."], "notes_on_the_results": {"notes": ["DFT reaches this structure both by itself and after a learned potential has taken the relaxation's first steps. No distortion of lower symmetry was looked for, except any that an order of spins or orbitals brings, so the crystal may be unstable against one.", "The strongest bonds, judged by their lengths, form separate C₂₀H₂₄As₂O₄S₄Cl₂ groups, and the shortest contact between those is H–H at 2.24 Å. Between atoms other than H it is C–O at 3.33 Å.", "The formation energy is relative to graphite, H₂ molecules, grey As, O₂ molecules, orthorhombic S₈ and Cl₂ molecules.", "No moments survive from a start with parallel spins.", "The band gap is direct, at the zone-boundary point k = (0, 0.5, −0.5). The valence bands are as high at a point near k = (0.07, 0.2, −0.48), to within 0.01 eV. Here k is in the reciprocal axes of the conventional cell."]}, "run_times": {"relaxation_and_ground_state": ["The learned potential PET-MAD, first guess at the structure, which DFT may not use (56 atoms): 40 s on 4 vCPUs (AMD EPYC).", "r²SCAN+rVV10 single point, 2 runs (56 atoms, 18 k-points, spin-polarised): 15 to 16 s each on 16 vCPUs (AMD EPYC).", "r²SCAN+rVV10 relaxation, 3 runs (56 atoms): from 24 s (80 k-points, 2 steps) to 32 s (18 k-points, 14 steps) on 16 vCPUs (AMD EPYC), summing to 82 s.", "r²SCAN+rVV10 single point with band energies, 3 runs (56 atoms, 18 k-points): from 11 s (bands at 15 k-points) to 31 s (bands at 97 k-points) on 16 vCPUs (AMD EPYC), summing to 59 s.", "Together these used 49 vCPU-minutes."]}}